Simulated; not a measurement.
{"formula": "K3SbS4", "space_group": "Cmc2_1", "property": "orbital make-up of the electronic states", "method": {"name": "r²SCAN+rVV10, with Löwdin's projections of the states", "program": "our DFT code", "known_error": "In our tests on 61 crystals, our DFT code and VASP agreed within 0.05 eV on a centre and 1 point on a share nine times in ten, but another choice of orbitals often changes a share by 10 to 60% of itself, and typically moves a centre by 0.1 eV, or by 0.3 for an early metal's d and 0.7 for a metal's p."}, "notes": ["Our DFT code projects the states on free atoms' orbitals, made orthogonal by Löwdin's method, and our own script averages over energy, so counts and shares are approximate.", "A shell's centre is the mean energy of the middle 80% of its filled states, over all its element's atoms, and its marks are the means around their 10% and 90% points. Its count includes its share of the bonds, so a formally empty shell has one too.", "Energies are from the valence-band top, and states are counted down to −17 eV. A shell may have gaps between its marks, so its centre is a mean and needn't be a level. Weight in a distant band can pull a mark far out, and the centre too.", "The shares of the highest filled and the lowest empty state are means over any states that are degenerate with them. Those within 0.3 eV can differ, since a flatter band nearby can outweigh that state.", "The rest of the states lies in shells that aren't named, such as most elements' outer s, or in no orbital, as between the atoms. Most metals' empty p shells aren't projected on, so their neighbours' counts and shares take in part of that weight.", "These states are calculated without spin–orbit coupling, which would split Sb 5p.", "The remaining notes are on the crystal's structure and ground state.", "The gap in r²SCAN+rVV10 is typically 20 to 30% too narrow, by our tests."], "structure": {"cell": {"a": 10.585, "b": 11.229, "c": 7.64}, "sites": [["K", "4a", 0, 0.2026, 0], ["K", "8b", 0.2235, 0.4698, 0.0091], ["Sb", "4a", 0, 0.2552, 0.5009], ["S", "4a", 0, 0.07, 0.356], ["S", "4a", 0, 0.4106, 0.294], ["S", "8b", 0.1808, 0.2707, 0.6776]], "relaxed_in": "r²SCAN+rVV10", "starting_structure": "a measured one from the Crystallography Open Database"}, "values": {"filled_shells": {"K 3p": {"electrons_per_atom": 6.0, "centre_eV": -12.6, "lower_mark_eV": -12.8, "upper_mark_eV": -12.3}, "Sb 5s": {"electrons_per_atom": 1.3, "centre_eV": -10.03, "lower_mark_eV": -13.5, "upper_mark_eV": -7.0}, "Sb 5p": {"electrons_per_atom": 2.5, "centre_eV": null, "lower_mark_eV": null, "upper_mark_eV": -2.9}, "S 3p": {"electrons_per_atom": 4.9, "centre_eV": -1.21, "lower_mark_eV": -3.8, "upper_mark_eV": -0.3}}, "shares_within_0.3_eV_of_the_valence_band_top_percent": {"S 3p": 98, "the rest": 2}, "shares_within_0.3_eV_of_the_conduction_band_bottom_percent": {"S 3p": 60, "Sb 5s": 27, "Sb 5p": 1, "the rest": 12}, "shares_of_the_highest_filled_state_percent": {"S 3p": 98, "the rest": 2}, "shares_of_the_lowest_empty_state_percent": {"S 3p": 51, "Sb 5s": 25, "the rest": 25}}, "ground_state": {"method": "r²SCAN+rVV10", "program": "our DFT code", "energy_above_hull_meV_per_atom": 0, "magnetic_order": "none"}, "notes_on_the_results": {"notes": ["Part of Sb 5p lies far down, among the s bands, which pull its lower mark down to −11.5 eV, and can pull its centre too, which comes out at −5.34 eV, so neither is given as a value.", "The highest energy at which K 3p holds most of the states is −12.19 eV, and the next band begins 0.75 eV above that."]}, "run_times": {"this_property": ["Our DFT code, r²SCAN+rVV10 single point with density of states (16 atoms, 4×4×4 k-mesh, 8×8×8 k-mesh for the density of states): 69 s on 16 vCPUs (AMD EPYC)."]}}